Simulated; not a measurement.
{"formula": "Ti3PO", "space_group": "Cmcm", "property": "relaxed structure and formation energy", "method": {"name": "r²SCAN", "program": "dft", "known_error": "On compounds other than oxides and halides in our tests, it missed measured formation enthalpies by 0.06 eV per atom and volumes by 1.6% on average. Its competing phases and elements may have used any of our builds. Put on one zero, their energies agreed within 0.13 meV per atom in nine of ten, but about one magnetic run in fifty ended in another state."}, "notes": ["A learned potential took the relaxation's first steps, and DFT finished it. No distortion of lower symmetry was looked for, except any that an order of spins or orbitals brings, so the crystal may be unstable against one.", "The hull is built from a list of measured and predicted phases of these elements, in the same method. Most of those were relaxed by a learned potential and then loosely by DFT, which in a few left the potential's cell as it was.", "In our tests the cohesive energies of 22 transition metals missed by 0.4 eV per atom on average, and a compound carries its elements' errors in proportion.", "The states at the Fermi level are averaged over about 0.1 eV.", "A label such as Ti1 counts that element's sites, in the structure's order.", "The formation energy is relative to ω-Ti (lower in r²SCAN than its usual form), black P (measured enthalpies usually start from red P or else from white P, which lies higher) and O₂ molecules.", "Our list of phases has no other structure of this formula, so none was compared."], "structure": {"cell": {"a": 3.245, "b": 10.071, "c": 7.695}, "sites": [["Ti", "4c", 0, 0.06, 0.25], ["Ti", "8f", 0, 0.359, 0.0563], ["P", "4c", 0, 0.7431, 0.25], ["O", "4a", 0, 0, 0]], "relaxed_in": "r²SCAN", "before_relaxation": {"source": "a guess, made by putting other elements into another crystal's structure, and relaxing or resizing it with learned potentials", "space_group": "Cmcm", "cell": {"a": 3.247, "b": 10.038, "c": 7.703}, "sites": [["Ti", "4c", 0, 0.0619, 0.25], ["Ti", "8f", 0, 0.3606, 0.0546], ["P", "4c", 0, 0.7456, 0.25], ["O", "4a", 0, 0, 0]]}}, "values": {"formation_energy_eV_per_atom": -1.832, "energy_above_hull_meV_per_atom": 0, "cohesive_energy_eV_per_atom": 5.89, "band_gap_eV": 0.0, "states_at_fermi_level_per_eV_per_atom": 0.53, "unenhanced_sommerfeld_coefficient_mJ_per_K2_per_mol_of_atoms": 1.25, "density_g_per_cm3": 5.03, "volume_Å3_per_atom": 12.57, "magnetic_order": "none", "dimensions_of_bonding": 3, "is_polar": false, "nearest_neighbours_Å": {"Ti–O": 2.02, "Ti–P": 2.46}, "neighbours": {"Ti1": "2 O at 2.02 Å (145° apart), 2 P at 2.46 Å and 12 Ti at 2.98 to 3.36 Å [1 more P at 3.19 Å]", "Ti2": "2 O at 2.20 Å (95° apart), 3 P (2 at 2.49 and 1 at 2.57 Å) and 11 Ti at 2.86 to 3.36 Å", "P": "8 Ti (2 at 2.46, 4 at 2.49 and 2 at 2.57 Å)", "O": "6 Ti (2 at 2.02 and 4 at 2.20 Å)"}, "lowest_mixture_of_other_formulas": [{"formula": "Ti2P", "space_group": "Pnma", "share_of_atoms": 0.6, "formation_energy_eV_per_atom": -1.165, "structure_is_from": "OQMD"}, {"formula": "TiO", "space_group": "P-62m", "share_of_atoms": 0.4, "formation_energy_eV_per_atom": -2.804, "structure_is_from": "the Materials Project"}], "energy_above_that_mixture_meV_per_atom": -11}, "notes_on_the_results": {"notes": ["Through its 2 P and 2 O, Ti1 shares edges with 6 Ti, and corners with 12 Ti (Ti–O/P–Ti 83 to 180°). Through its 3 P and 2 O, Ti2 shares edges with 9 Ti, and corners with 13 Ti (Ti–O/P–Ti 90 to 180°).", "The relaxed crystal is itself among the listed phases, one built by analogy with a form of Ti₃PN.", "No lower state came from starting with parallel or opposed spins."]}, "run_times": {"relaxation_and_ground_state": ["The learned potential PET-MAD, first guess at the structure, which DFT may not use (10 atoms): 12 s on 4 vCPUs (AMD EPYC).", "r²SCAN single point, 10 runs (10 atoms): from 12 s (288 k-points, light settings) to 27 s (288 k-points, spin-polarised, light settings) on 4 vCPUs, summing to 3.2 min.", "r²SCAN single point, 2 runs (spin-polarised, light settings): 12 s (10 atoms, 288 k-points) and 13 s (20 atoms, 144 k-points) on 16 vCPUs (AMD EPYC).", "r²SCAN relaxation, 2 runs (10 atoms): 10 s (288 k-points, 6 steps) and 12 s (750 k-points, 4 steps) on 16 vCPUs (AMD EPYC).", "r²SCAN single point with band energies (10 atoms, 400 k-points, bands at 301 k-points): 8 s on 16 vCPUs (AMD EPYC).", "Together these used 28 vCPU-minutes."]}}